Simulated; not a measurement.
{"formula": "SiC", "space_group": "P6_3mc", "property": "point defect", "of": {"defect": "Ba on Si's site", "site": ["Si", "2a", 0, 0, 0]}, "method": {"name": "DD-RSH-CAM supercell at one k-point, with the atoms relaxed from where r²SCAN left them after a search in PBEsol, and corrected for its size, with r²SCAN's changes of energy in a larger supercell of 184 atoms", "program": "VASP 6.6.1, with our DFT code for the band gap and the permittivities, and pydefect 0.10.1 for the correction", "known_error": "This sort of defect wasn't checked systematically, but donors' levels deeper than 0.1 eV were 0.4 eV from measured ones on average, and anion vacancies' 0.2 eV; those tests had no larger supercell and no relaxation in the hybrid. This method failed a later check on impurities of many sorts, though it would have passed without the cases in Ge. It missed 6 of 24 measured levels, and we allowed at most a fifth. With each missed one put at a band edge, it was off by 19% of the gap on average, and a guess of mid-gap by 28%. That leaves out 82 more, which it hadn't settled or hadn't been run for. Of the 17 in hosts other than Ge it missed 3, and was off by 14%, against that guess's 25%."}, "notes": ["Each charge's spin was chosen at a k-point that splits degenerate levels, and in PBEsol unless another came close there, so a higher one may be the true one. Only the nearest neighbours are listed, so longer bonds may be left out. An element's sites are numbered in the order in which the structure lists them.", "The remaining notes are on the crystal's structure and ground state.", "A crystal with this formula and space group has been made, but this one began from another, predicted structure, and needn't have the same arrangement of atoms.", "The gap in r²SCAN is typically 20 to 30% too narrow, by our tests."], "caution": "Some of these results are doubtful; see the notes after them.", "values": {"host_band_gap_eV": 3.36, "stable_charges": [2, 1, 0, -1, -2], "transition_levels": [{"charges": "+2/+1", "above_valence_band_eV": 0.74, "below_conduction_band_eV": 2.62}, {"charges": "+1/0", "above_valence_band_eV": 1.33, "below_conduction_band_eV": 2.03}, {"charges": "0/-1", "above_valence_band_eV": 1.64, "below_conduction_band_eV": 1.72}, {"charges": "-1/-2", "above_valence_band_eV": 2.12, "below_conduction_band_eV": 1.23}], "capture_of_a_carrier": {"charge_before": 0, "captures": "electron", "zero_phonon_line_eV": 1.72, "relaxation_energy_eV": 0.38, "mean_phonon_energy_meV": 72, "huang_rhys_factor": 5.3, "classical_barrier_to_nonradiative_capture_eV": 1.16, "emission_peak_if_radiative_eV": 1.33, "emission_width_at_300_K_eV": 0.42}}, "structure": {"cell": {"a": 3.078, "c": 10.076}, "sites": [["Si", "2a", 0, 0, 0], ["Si", "2b", "1/3", "2/3", 0.2501], ["C", "2a", 0, 0, 0.1874], ["C", "2b", "1/3", "2/3", 0.4381]], "relaxed_in": "r²SCAN", "starting_structure": "a calculated one from the Alexandria database"}, "ground_state": {"method": "r²SCAN", "program": "our DFT code", "energy_above_hull_meV_per_atom": 0, "magnetic_order": "none"}, "notes_on_the_results": {"notes": ["Charges from +2 to −2 were calculated, in a supercell of 96 atoms whose images lie 10.1 Å apart. There, at one mean-value k-point, away from Γ, VASP relaxed 56 defect structures with PBEsol, and then, with r²SCAN, the best at each charge that the defect held. A relaxation stops, often at its first step in the second functional, once it is predicted to gain under 4 meV more in the first or 8 meV in the second, and that gain is counted. One that runs out of steps may have up to 50 meV left. The size correction (after Kumagai and Oba) uses a static permittivity of 9.8 to 10.4 by axis. Each of two sites of Si had its own search through the charges. The numbers here are for the site Si1, on which the defect costs least in r²SCAN, to within 0.05 eV, at a charge of 0.", "VASP then relaxed the perfect cell and six of the defect's structures in DD-RSH-CAM, on the same lattice. The perfect cell's atoms hardly moved. The valence-band top is the perfect cell's highest level, moved by r²SCAN's step from its k-point to the true top, and the gap of 3.4 eV is DD-RSH-CAM's by our DFT code. DD-RSH-CAM's share of exact exchange falls from 100% at short range to 15% at long range, which is the inverse of the crystal's electronic permittivity, and is half way between at 0.3 Å.", "With r²SCAN, VASP also relaxed the states that are stable or nearly so in a larger supercell, of 184 atoms whose images lie 13.0 Å apart, and corrected them likewise. That changed their energies by −0.13 eV at +2, −0.17 eV at +1, −0.15 eV at 0, −0.28 eV at −1 and −0.42 eV at −2. DD-RSH-CAM wasn't run in that cell, and its energies at those charges are given the same changes. A still larger cell might move a level by up to as much again, either way.", "As the Fermi level rises through the gap, the defect's charge goes from +2 to +1, then 0, then −1, then −2. (+2/+1) lies 0.74 eV above the valence-band top and 2.62 eV below the conduction-band bottom. (+1/0) lies 1.33 eV above the valence-band top and 2.03 eV below the conduction-band bottom. (0/−1) lies 1.64 eV above the valence-band top and 1.72 eV below the conduction-band bottom. (−1/−2) lies 2.12 eV above the valence-band top and 1.23 eV below the conduction-band bottom.", "Counting from the valence-band top, the study from r²SCAN's energies, in HSE06's gap of 3.1 eV, has (+2/+1) at 0.78 eV; (+1/0) at 1.21 eV; (0/−1) at 1.65 eV; (−1/−2) at 2.05 eV. That puts (+2/+1) 2.36 eV, (+1/0) 1.93 eV, (0/−1) 1.50 eV and (−1/−2) 1.10 eV below HSE06's conduction-band bottom.", "At a charge of −2, it has 4 C at 2.42 to 2.48 Å, where Si had 4 C at 1.88 Å. At a charge of −1, with one unpaired electron and 55% of the atoms' spin on one C, it has 4 C at 2.41 Å, where Si had 4 C at 1.88 Å. At a charge of 0, with two unpaired electrons and 72% of the atoms' spin on two C and one Ba, it has 4 C at 2.39 to 2.42 Å, where Si had 4 C at 1.88 Å. At a charge of +1, with three unpaired electrons and 73% of the atoms' spin on three C and one Ba, it has 4 C at 2.40 to 2.42 Å, where Si had 4 C at 1.88 Å. At a charge of +2, with four unpaired electrons and 73% of the atoms' spin on one Ba and four C, it has 4 C at 2.42 Å, where Si had 4 C at 1.88 Å.", "The defect's own relaxation in DD-RSH-CAM gained 0.01 eV at +2, 0.12 eV at +1, 0.01 eV at 0, 0.02 eV at −1 and 0.00 eV at −2.", "At a charge of 0 the defect can capture an electron from the conduction-band bottom, which frees 1.72 eV. The atoms then move, by 1.8 amu^½ Å in mass-weighted distance, and give 0.38 eV to phonons, so the emission peaks at 1.33 eV. Of that relaxation, 0.09 eV is the correction for the cell's size, mostly for the ions' polarisation beyond it. The motion and its forces are only those within the cell. By the forces that set off that motion, the phonons' mean energy is 72 meV, and so the Huang–Rhys factor is 5.3. That makes the band 0.39 eV wide at half its height in the cold, and 0.42 eV at 300 K. The two states' parabolas cross 1.2 eV up, which is the classical barrier to capture without light. Any error in DD-RSH-CAM's gap passes into these energies. Stiff modes rule the phonons' mean energy, so the Huang–Rhys factor is a lower bound. This hybrid's light wasn't checked against measurement.", "The levels on the other site are only for information, and are from r²SCAN's energies in the first supercell, counted from HSE06's valence-band top. On Si2 it costs 0.53 eV more in mid-gap, and has (+2/+1) at 0.37 eV; (+1/0) at 1.54 eV; (0/−1) at 1.88 eV; (−1/−2) at 2.53 eV.", "In r²SCAN another spin lay about as low at a charge of +2. The hybrid wasn't run with that spin, so such a charge may be more stable than it seems here.", "The functionals r²SCAN, HSE06 and DD-RSH-CAM agree that this defect can turn positive (a donor level) or negative (an acceptor level), and that it is stable at a charge of +2, +1, 0, −1 and −2. A level counts here however deep it is, and needn't dope the crystal. Of the levels that can be compared, (+2/+1) differs most: r²SCAN, HSE06 and DD-RSH-CAM put it 25%, 17% and 22% of the way up their gaps, and differ by 8% of the gap. These results aren't independent: each hybrid starts from r²SCAN's structures and spins and tries no other charge, and r²SCAN takes HSE06's band edges.", "Across a series of dopants on Si's site in this crystal, r²SCAN, HSE06 and DD-RSH-CAM agree on the trend of the levels that all three give as values. Among 8 dopants, 39 pairs of those levels have the same charges and lie at least 5% of the gap apart in some functional, and all three put 39 of these pairs in the same order. That leaves out any level that one of them doesn't settle, on which they may agree less. On whether a dopant can turn positive, negative, both or neither anywhere in the gap, they agree for 6 of the 8 whose stable charges all three give."]}, "run_times": {"this_property": ["Our DFT code, r²SCAN DFPT permittivity and Born charges with their ground state (8 atoms, 192 k-points, further k-points of its own for the field's response): 10 s on 4 vCPUs (AMD EPYC).", "Our DFT code, RPA@r²SCAN dielectric matrix at one q-point with its ground state (8 atoms, 9 k-points, 742 empty bands, 150 eV screening cutoff): 9 s on 4 vCPUs (AMD EPYC).", "Our DFT code, DD-RSH-CAM single point (8 atoms, 192 k-points): 10 s on 16 vCPUs (AMD EPYC).", "Our DFT code, DD-RSH-CAM's screened stand-in single point with band energies (8 atoms, 192 k-points, bands at 2 k-points): 21 s on 16 vCPUs (AMD EPYC).", "Our DFT code, r²SCAN single point (8 atoms, 192 k-points): 10 s on 4 vCPUs (Intel Xeon).", "Our DFT code, HSE06 single point with band energies (8 atoms, 192 k-points, bands at 2 k-points): 10 s on 16 vCPUs (Intel Xeon).", "Our DFT code, r²SCAN single point with band energies (8 atoms, 300 k-points, bands at 4 k-points): 7 s on 4 vCPUs (Intel Xeon).", "Our DFT code, r²SCAN DFPT Γ-point phonons, permittivity and Born charges with their ground state (8 atoms, 192 k-points, further k-points of its own for the field's response): 13 s on 16 vCPUs (Intel Xeon).", "pydefect, finite-size charge corrections, 81 runs: 1 to 8 s each on 4 vCPUs (AMD EPYC), summing to 3.9 min.", "Its runs, timed or not, include those on the perfect crystal, and the semilocal search for the defect's structures."]}}